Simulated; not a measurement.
{"formula": "VMo2O6", "space_group": "P4_2/mnm", "property": "magnetic ground state among collinear orders", "method": {"name": "r²SCAN", "program": "dft", "known_error": "On oxides and halides that come out as metals without a U in our tests, it told rightly whether a magnet has a net moment or is an antiferromagnet in 25 of 44, and gave moments to 32 of 38 that have no magnetic order. Its competing phases and elements may have used any of our builds. Put on one zero, their energies agreed within 0.13 meV per atom in nine of ten, but about one magnetic run in fifty ended in another state."}, "notes": ["The moments are spins alone, and a site's is that within a sphere whose radius is about 0.4 of its atom's shortest bond.", "A label such as O1 counts that element's sites, in the structure's order.", "Plain r²SCAN's moments in the antiferromagnetic metals that we tested were about right where the measured ones are large, but 1 to 2 μB too high where those are about 2 μB or less. Plain r²SCAN also gives moments, small or large, to many metals that have no magnetic order.", "Without a U, r²SCAN can turn an insulating oxide or halide with moments into a metal."], "caution": "Some of these results are doubtful; see the notes after them.", "structure": {"cell": {"a": 4.738, "c": 8.512}, "sites": [["V", "2a", 0, 0, 0], ["Mo", "4e", 0, 0, 0.3487], ["O", "4f", 0.278, 0.278, 0], ["O", "8j", 0.2943, 0.2943, 0.3306]], "relaxed_in": "r²SCAN", "starting_structure": "a calculated one from the Alexandria database"}, "values": {"magnetic_order": "antiferromagnetic", "kind_of_order_is_decided_in_this_method": true, "net_moment_μB_per_formula_unit": 0.0, "site_moments_μB": {"V": [1.14, -1.14], "Mo": [0.2, -0.2], "O1": [0.04, -0.04]}, "list_of_orders": [{"order": "the ground state's order (spins opposed in none of the V–V pairs at 4.74 Å and all at 5.42 Å)", "energy_meV_per_magnetic_atom": -23}, {"order": "parallel spins", "energy_meV_per_magnetic_atom": 0}, {"order": "spins opposed in half of the V–V pairs at 4.74 Å and half at 5.42 Å", "energy_meV_per_magnetic_atom": 2.1}, {"order": "spins opposed in all of the V–V pairs at 4.74 Å and half at 5.42 Å", "energy_meV_per_magnetic_atom": 7.9}]}, "ground_state": {"method": "r²SCAN", "program": "dft", "energy_above_hull_meV_per_atom": 29}, "notes_on_the_results": {"notes": ["By their coarse meshes of k-points, the list's energies can be several meV off.", "Spins are parallel out to 4.74 Å, and opposed in all of the V–V pairs at 5.42 Å and in none at 6.70 Å. The spins form alternating (001) layers, 4.3 Å apart.", "This is the lowest state found from 27 collinear starts. The list's distances and energies, per V, are from rougher runs with fewer k-points, on one structure close to the final one. With the two compared states relaxed and with the full k-points, this state lies 21 meV per V below parallel spins."]}}